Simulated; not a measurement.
{"formula": "Cs2LiSbCl6", "space_group": "Fm-3m", "property": "band gap", "method": {"name": "HSE06, without phonons or spin–orbit coupling, but for the values that name the coupling", "program": "dft", "known_error": "In our tests on 31 oxides and halides of Zn, Cd, Ga, In, Ge, Sn or Sb, HSE06's gap was nearly always narrower than the measured one, by 0.55 eV on average."}, "notes": ["The change that spin–orbit coupling makes to the gap is from HSE06 made self-consistent with it."], "structure": {"cell": {"a": 10.413}, "sites": [["Cs", "8c", 0.25, 0.25, 0.25], ["Li", "4a", 0, 0, 0], ["Sb", "4b", 0.5, 0.5, 0.5], ["Cl", "24e", 0.246, 0, 0]], "relaxed_in": "r²SCAN+rVV10", "starting_structure": "a calculated one from the Materials Project"}, "values": {"band_gap_eV": 3.74, "gap_type": "indirect", "valence_top_at": "X", "conduction_bottom_at": "L", "least_direct_gap_eV": 4.15, "least_direct_gap_at": "L", "band_gap_with_spin_orbit_eV": 3.53, "least_direct_gap_with_spin_orbit_eV": 4.07}, "ground_state": {"method": "r²SCAN+rVV10", "program": "dft", "energy_above_hull_meV_per_atom": 0, "band_gap_eV": 3.23, "band_gap_with_spin_orbit_eV": 3.01, "magnetic_order": "none"}, "run_times": {"this_property": ["HSE06 single point with band energies, 2 runs (10 atoms, 16 k-points): 6 s (bands at 1 k-point) and 8 s (bands at 2 k-points) on 16 vCPUs (Intel Xeon).", "HSE06+SOC single point with band energies (10 atoms, 16 k-points, bands at 1 k-point): 4.3 min on 16 vCPUs (Intel Xeon).", "Together these used 72 vCPU-minutes."]}}